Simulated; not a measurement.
{"material": "amorphous Si₁O₁.₄₅N₀.₃₆ on monolayer WSe₂", "family": "amorphous insulators on monolayer channels", "design": {"channel": "WSe2", "host": "Si", "guest": null, "share": 0.5, "nitrogen": 0.2}, "what": "one periodic stack of amorphous Si₁O₁.₄₅N₀.₃₆ and monolayer WSe₂, with two interfaces", "formula": "W12H8N18O77Se24Si50", "method": "A stack is periodic, with one perfect trigonal prismatic sheet of 12 formula units between the two faces of a film of the insulator. The film was melted and quenched alone by the learned potential PET-MAD, with every mass set to 25 u, and four hydrogens on each face, which extra anions balance (two H₂O in an oxide). Restraints kept it within 21 Å, the anions apart, and each hydrogen on an anion near its face. That potential, with D3's dispersion, laid the sheet on the film and set the stack's height. Then r²SCAN+rVV10 relaxed its atoms for up to about eight steps at Γ, and r²SCAN at one other k-point lined up the sheet and the film's middle by the potentials at their atoms. The insulator's edges are medians over 6 cells of the glass alone, which PET-MAD quenched and r²SCAN relaxed. They are from PBE0 with 1/ε∞ of exact exchange, in one snapshot of PET-MAD's zero-point and 300 K vibrations. The sheet is cut from the 2H crystal, as r²SCAN+rVV10 relaxes that. Its edges are the free sheet's in HSE06, each moved as spin–orbit coupling moves r²SCAN's. The code is our DFT code, but for the crystal, the spin–orbit shifts and the glass's ε∞, which are VASP's.", "check_against_measurements": {"summary": "This method failed its check, against 20 barriers for holes by photoemission on MoS₂ and WS₂ of one or more layers. A change of insulator was 1.31 eV off (root mean square), where 0.5 was allowed and predicting no change gives 1.28. The values were 1.0 eV off, and the worst, one each of TiO₂ and ZnO, 2.5 eV. Three changes of channel on silica were 0.95 eV off, against 0.57. Six conduction edges by internal photoemission were from 0.4 eV too low to 1.4 eV too high. These figures are from before hydrogen was tethered to the anions in the melt. The channel's gap, which the barrier for electrons subtracts, is unchecked, as are the density, the permittivity and the bonds.", "properties": {}}, "caveats": ["The barriers rest on the dipoles of the film's faces, which the potential and the assumed amount of hydrogen set, and the standard errors leave that out. The potential feels no long-range field, and nothing keeps a film unpolarised. So a stack's barriers are for the film's middle, between faces whose own can differ by 2 eV. An insulator that is grown on a sheet may meet it quite differently, and its screening of the sheet's gap isn't included.", "A stack has a gap if r²SCAN gives it over 0.3 eV at its one k-point. The others are averaged in, and the mean is unsound if they are the majority.", "By our own rule, a cell is partly crystallised if its cations' strongest Bragg peak is over half a perfect crystal's. Glassy ones have 0.15 to 0.4 of it, and some lie between.", "The hybrid's gaps of these glasses can miss those of real films by about 2 eV either way. Silica's is 9.9 eV against a measured 8.9 (Afanas'ev and Stesmans, 2000).", "The quick quench leaves defects in some films, such as molecules of water, or silicon with under four anions."], "against_photoemission": "This very pair wasn't compared. In the check's SiO₂ on multilayer WSe₂, the insulator's conduction edge over the channel's valence edge is 0.41 eV below one group's measured value. Nitrogen moves the valence edge, and this design may miss by another amount.", "this_stack": {"electron_barrier_ev": 1.981, "hole_barrier_ev": 3.648, "r2scan_gap_at_one_k_point_ev": 2.294}, "mean_of_all_stacks": {"electron_barrier_ev": 2.027, "hole_barrier_ev": 3.606, "percent_with_a_gap": 75.0}, "partly_crystallised": false, "strongest_bragg_peak_of_the_cations": 0.211, "closest_pair_across_without_hydrogen": {"atoms": "Se–O", "angstrom": 2.95}, "hydrogens_on_no_anion": 0, "oxygens_with_two_or_more_hydrogens": 0, "silicons_with_under_four_anions": 0, "quench_ps": 13.8, "structure_from_learned_potential": {"lattice_angstrom": [[11.424, 0.0, 0.0], [-5.712, 9.894, 0.0], [0.0, 0.0, 27.324]], "sites_fractional": [["W", 0.1482, 0.6503, 0.0586], ["Se", 0.8149, 0.3148, 0.9977], ["Se", 0.8142, 0.3158, 0.1196], ["W", 0.315, 0.982, 0.0587], ["Se", 0.9817, 0.6492, 0.9975], ["Se", 0.9809, 0.6485, 0.1195], ["W", 0.1476, 0.148, 0.0592], ["Se", 0.8148, 0.8159, 0.9978], ["Se", 0.8141, 0.8139, 0.1201], ["W", 0.3159, 0.4825, 0.0586], ["Se", 0.9785, 0.145, 0.9998], ["Se", 0.9802, 0.1475, 0.1199], ["W", 0.4815, 0.8158, 0.0587], ["Se", 0.1478, 0.4817, 0.9984], ["Se", 0.1484, 0.4832, 0.1186], ["W", 0.4817, 0.3155, 0.0585], ["Se", 0.148, 0.9821, 0.9982], ["Se", 0.1481, 0.9816, 0.1197], ["W", 0.6484, 0.6491, 0.0585], ["Se", 0.314, 0.3145, 0.998], ["Se", 0.3152, 0.3157, 0.1193], ["W", 0.812, 0.9797, 0.0596], ["Se", 0.4816, 0.649, 0.9976], ["Se", 0.4817, 0.6488, 0.1195], ["W", 0.6477, 0.1485, 0.0587], ["Se", 0.3152, 0.8159, 0.9976], ["Se", 0.3148, 0.8159, 0.1197], ["W", 0.8149, 0.4823, 0.0583], ["Se", 0.4813, 0.1486, 0.9977], ["Se", 0.4814, 0.1494, 0.1195], ["W", 0.9809, 0.8149, 0.0588], ["Se", 0.648, 0.4821, 0.9974], ["Se", 0.6485, 0.4823, 0.1191], ["W", 0.9798, 0.3142, 0.0591], ["Se", 0.6481, 0.982, 0.9978], ["Se", 0.6465, 0.9821, 0.1202], ["Si", 0.7342, 0.1562, 0.6486], ["O", 0.0536, 0.3524, 0.6578], ["Si", 0.195, 0.5486, 0.4868], ["O", 0.4168, 0.4155, 0.4482], ["Si", 0.4732, 0.621, 0.3245], ["O", 0.9696, 0.8984, 0.5053], ["O", 0.2493, 0.0919, 0.5787], ["O", 0.7047, 0.1245, 0.3209], ["O", 0.7631, 0.4594, 0.568], ["O", 0.4666, 0.6423, 0.4987], ["O", 0.6011, 0.2408, 0.7706], ["O", 0.662, 0.276, 0.2565], ["N", 0.7146, 0.754, 0.4127], ["Si", 0.6469, 0.1383, 0.7512], ["O", 0.218, 0.5924, 0.6804], ["Si", 0.5746, 0.3489, 0.2697], ["O", 0.8248, 0.7071, 0.5717], ["O", 0.8126, 0.214, 0.7589], ["O", 0.4847, 0.274, 0.3175], ["Si", 0.6846, 0.8641, 0.3751], ["Si", 0.6816, 0.9313, 0.6379], ["Si", 0.0215, 0.5298, 0.3182], ["O", 0.3973, 0.6507, 0.7487], ["O", 0.0942, 0.4742, 0.283], ["Si", 0.6756, 0.4575, 0.8504], ["Si", 0.7472, 0.3733, 0.3969], ["Si", 0.4994, 0.9767, 0.5767], ["N", 0.1346, 0.9695, 0.7626], ["O", 0.8054, 0.6639, 0.6639], ["O", 0.9101, 0.9066, 0.6899], ["O", 0.5847, 0.7815, 0.3299], ["O", 0.5381, 0.5425, 0.3543], ["O", 0.0457, 0.141, 0.5575], ["Si", 0.4186, 0.7014, 0.5448], ["Si", 0.2098, 0.5308, 0.3862], ["N", 0.1342, 0.3647, 0.3938], ["N", 0.0336, 0.5158, 0.4995], ["Si", 0.9776, 0.815, 0.5506], ["O", 0.4002, 0.9279, 0.6238], ["N", 0.5453, 0.8488, 0.6771], ["N", 0.5844, 0.5144, 0.612], ["Si", 0.7709, 0.2649, 0.2912], ["Si", 0.0949, 0.6169, 0.5513], ["O", 0.6932, 0.508, 0.2791], ["Si", 0.991, 0.8582, 0.732], ["N", 0.1082, 0.1499, 0.6572], ["O", 0.7411, 0.3696, 0.872], ["Si", 0.1393, 0.9942, 0.8245], ["Si", 0.115, 0.1004, 0.5962], ["O", 0.9502, 0.242, 0.4677], ["N", 0.82, 0.0718, 0.6643], ["O", 0.9806, 0.6274, 0.2867], ["O", 0.0497, 0.8373, 0.8469], ["O", 0.8021, 0.3134, 0.6356], ["Si", 0.903, 0.1592, 0.7847], ["Si", 0.54, 0.7391, 0.7206], ["O", 0.8313, 0.3758, 0.443], ["O", 0.3572, 0.1872, 0.3993], ["O", 0.5038, 0.8615, 0.5433], ["O", 0.5729, 0.8389, 0.8562], ["O", 0.4202, 0.3071, 0.7726], ["O", 0.1075, 0.5871, 0.3664], ["Si", 0.2501, 0.5362, 0.7322], ["O", 0.333, 0.5912, 0.3467], ["O", 0.6106, 0.4183, 0.7003], ["O", 0.0186, 0.9079, 0.4146], ["Si", 0.3315, 0.2489, 0.449], ["O", 0.2373, 0.3898, 0.721], ["O", 0.1953, 0.4074, 0.4899], ["N", 0.6573, 0.0435, 0.6012], ["O", 0.4409, 0.6376, 0.5946], ["N", 0.7877, 0.6256, 0.8645], ["O", 0.9829, 0.1235, 0.7432], ["O", 0.4517, 0.5746, 0.2675], ["O", 0.512, 0.361, 0.8637], ["O", 0.6739, 0.4827, 0.7916], ["O", 0.8077, 0.0252, 0.8166], ["O", 0.1617, 0.7417, 0.7644], ["O", 0.8456, 0.9451, 0.3578], ["N", 0.6114, 0.1119, 0.6907], ["O", 0.3888, 0.4173, 0.5455], ["Si", 0.8552, 0.8049, 0.6345], ["Si", 0.6781, 0.604, 0.3844], ["O", 0.5847, 0.0065, 0.7869], ["O", 0.076, 0.2376, 0.3095], ["N", 0.1553, 0.168, 0.4544], ["O", 0.9783, 0.522, 0.7074], ["Si", 0.1114, 0.2324, 0.8543], ["O", 0.1229, 0.315, 0.2181], ["O", 0.6864, 0.4744, 0.4053], ["Si", 0.8552, 0.3973, 0.5855], ["N", 0.3648, 0.9496, 0.7212], ["Si", 0.208, 0.8791, 0.7329], ["Si", 0.6431, 0.5534, 0.6707], ["O", 0.6472, 0.8171, 0.7644], ["N", 0.8325, 0.6855, 0.3512], ["Si", 0.9196, 0.7009, 0.8224], ["O", 0.6292, 0.5432, 0.5113], ["N", 0.0149, 0.526, 0.6031], ["Si", 0.4639, 0.1777, 0.3644], ["N", 0.8372, 0.4172, 0.3352], ["Si", 0.8788, 0.835, 0.3844], ["O", 0.6295, 0.9631, 0.3951], ["O", 0.8867, 0.2671, 0.258], ["Si", 0.0875, 0.9963, 0.4652], ["O", 0.0165, 0.2671, 0.8206], ["O", 0.3091, 0.3906, 0.6334], ["Si", 0.6495, 0.9176, 0.8067], ["Si", 0.1042, 0.2893, 0.4485], ["N", 0.6153, 0.2162, 0.3918], ["O", 0.8368, 0.2985, 0.5399], ["O", 0.264, 0.6223, 0.436], ["Si", 0.4727, 0.5031, 0.4982], ["Si", 0.5995, 0.0701, 0.3667], ["Si", 0.3261, 0.0854, 0.5288], ["Si", 0.4658, 0.9524, 0.6797], ["Si", 0.0607, 0.5011, 0.6615], ["O", 0.135, 0.5091, 0.7725], ["O", 0.0935, 0.2752, 0.9092], ["Si", 0.0486, 0.3176, 0.2681], ["O", 0.4798, 0.3422, 0.2251], ["Si", 0.3769, 0.2694, 0.8298], ["O", 0.7364, 0.8338, 0.6184], ["O", 0.8823, 0.7545, 0.7711], ["Si", 0.0486, 0.5847, 0.7617], ["Si", 0.9556, 0.0752, 0.6872], ["Si", 0.6932, 0.5488, 0.5645], ["O", 0.0701, 0.7475, 0.548], ["O", 0.0637, 0.073, 0.8463], ["O", 0.2704, 0.3194, 0.8422], ["O", 0.0032, 0.905, 0.6037], ["O", 0.4422, 0.0261, 0.35], ["O", 0.2138, 0.9826, 0.4882], ["Si", 0.5749, 0.3613, 0.7556], ["Si", 0.832, 0.5743, 0.3105], ["Si", 0.9119, 0.3528, 0.4876], ["O", 0.5752, 0.6295, 0.6974], ["O", 0.4454, 0.0545, 0.5419], ["O", 0.2995, 0.104, 0.8393], ["N", 0.2547, 0.6518, 0.5374], ["Si", 0.4272, 0.4895, 0.5982], ["O", 0.9462, 0.5776, 0.8044], ["O", 0.0732, 0.8158, 0.6936], ["O", 0.4009, 0.2219, 0.4963], ["Si", 0.1779, 0.3216, 0.6677], ["H", 0.4022, 0.3509, 0.2333], ["H", 0.0973, 0.28, 0.3443], ["H", 0.533, 0.6022, 0.249], ["H", 0.1308, 0.3783, 0.193], ["H", 0.6784, 0.2739, 0.8731], ["H", 0.5776, 0.7591, 0.8636], ["H", 0.0177, 0.2894, 0.9121], ["H", 0.8162, 0.6528, 0.8997]]}, "structure_after_r2scan": {"lattice_angstrom": [[11.424, 0.0, 0.0], [-5.712, 9.894, 0.0], [0.0, 0.0, 27.324]], "sites_fractional": [["W", 0.1152, 0.6191, 0.0583], ["Se", 0.7818, 0.2828, 0.9969], ["Se", 0.7817, 0.284, 0.1194], ["W", 0.2821, 0.9507, 0.0582], ["Se", 0.949, 0.618, 0.9967], ["Se", 0.9479, 0.6171, 0.1194], ["W", 0.1151, 0.1172, 0.0584], ["Se", 0.7818, 0.7843, 0.9972], ["Se", 0.7813, 0.7825, 0.1196], ["W", 0.2827, 0.4501, 0.0579], ["Se", 0.9456, 0.1136, 0.9982], ["Se", 0.9477, 0.1161, 0.1198], ["W", 0.4478, 0.7835, 0.0583], ["Se", 0.115, 0.4517, 0.9978], ["Se", 0.1153, 0.4513, 0.1183], ["W", 0.449, 0.2839, 0.058], ["Se", 0.1152, 0.9508, 0.9971], ["Se", 0.1153, 0.9505, 0.1193], ["W", 0.6153, 0.617, 0.0579], ["Se", 0.2821, 0.2831, 0.997], ["Se", 0.2828, 0.2838, 0.1192], ["W", 0.7803, 0.9491, 0.059], ["Se", 0.4485, 0.6172, 0.9968], ["Se", 0.4486, 0.6166, 0.1192], ["W", 0.6151, 0.1171, 0.0583], ["Se", 0.2819, 0.7843, 0.9969], ["Se", 0.2819, 0.7845, 0.1195], ["W", 0.7827, 0.4506, 0.0577], ["Se", 0.4488, 0.1171, 0.9969], ["Se", 0.4487, 0.1177, 0.1194], ["W", 0.9484, 0.7837, 0.0582], ["Se", 0.6157, 0.4507, 0.9967], ["Se", 0.6165, 0.4509, 0.1187], ["W", 0.9473, 0.2824, 0.0584], ["Se", 0.6149, 0.9501, 0.9973], ["Se", 0.6137, 0.9501, 0.1197], ["Si", 0.7448, 0.164, 0.6481], ["O", 0.0648, 0.3617, 0.6592], ["Si", 0.2037, 0.5579, 0.4868], ["O", 0.4259, 0.4232, 0.4481], ["Si", 0.4818, 0.6307, 0.3237], ["O", 0.981, 0.9086, 0.5063], ["O", 0.259, 0.099, 0.5792], ["O", 0.7124, 0.1298, 0.3213], ["O", 0.7734, 0.4675, 0.5688], ["O", 0.4761, 0.65, 0.498], ["O", 0.6008, 0.2428, 0.7699], ["O", 0.6665, 0.2795, 0.257], ["N", 0.7215, 0.7583, 0.4122], ["Si", 0.6518, 0.1447, 0.75], ["O", 0.2295, 0.6021, 0.6811], ["Si", 0.581, 0.3542, 0.2704], ["O", 0.834, 0.7145, 0.5708], ["O", 0.8177, 0.2219, 0.7587], ["O", 0.4938, 0.2811, 0.319], ["Si", 0.693, 0.8702, 0.3757], ["Si", 0.691, 0.9384, 0.6377], ["Si", 0.0294, 0.5339, 0.3175], ["O", 0.4087, 0.6619, 0.7497], ["O", 0.1012, 0.4755, 0.2834], ["Si", 0.6837, 0.4672, 0.8514], ["Si", 0.7555, 0.3798, 0.3967], ["Si", 0.5114, 0.9854, 0.5752], ["N", 0.144, 0.9781, 0.7621], ["O", 0.8145, 0.6718, 0.6643], ["O", 0.9194, 0.9155, 0.6906], ["O", 0.5944, 0.7905, 0.3299], ["O", 0.5452, 0.5497, 0.3528], ["O", 0.0582, 0.153, 0.5594], ["Si", 0.4298, 0.7112, 0.5438], ["Si", 0.2191, 0.5398, 0.3859], ["N", 0.1461, 0.3742, 0.3942], ["N", 0.0426, 0.5245, 0.5006], ["Si", 0.9869, 0.8239, 0.5517], ["O", 0.4102, 0.9333, 0.6218], ["N", 0.5533, 0.8556, 0.6763], ["N", 0.5939, 0.5226, 0.6119], ["Si", 0.7763, 0.269, 0.291], ["Si", 0.1064, 0.6273, 0.5519], ["O", 0.7016, 0.5125, 0.2798], ["Si", 0.9995, 0.8662, 0.7325], ["N", 0.1191, 0.1594, 0.6588], ["O", 0.7478, 0.38, 0.8747], ["Si", 0.1481, 0.0046, 0.824], ["Si", 0.1272, 0.1112, 0.5978], ["O", 0.9597, 0.2526, 0.4674], ["N", 0.8302, 0.0792, 0.6636], ["O", 0.9885, 0.6316, 0.2863], ["O", 0.0596, 0.8484, 0.8467], ["O", 0.8141, 0.3217, 0.6357], ["Si", 0.9079, 0.168, 0.7857], ["Si", 0.5499, 0.7479, 0.7201], ["O", 0.8418, 0.3873, 0.4429], ["O", 0.366, 0.192, 0.4005], ["O", 0.5155, 0.8713, 0.5412], ["O", 0.5821, 0.8415, 0.8548], ["O", 0.428, 0.3209, 0.7737], ["O", 0.115, 0.5933, 0.3657], ["Si", 0.2612, 0.5463, 0.7332], ["O", 0.3436, 0.6035, 0.3473], ["O", 0.6182, 0.4264, 0.7009], ["O", 0.0257, 0.9129, 0.4156], ["Si", 0.34, 0.2567, 0.4493], ["O", 0.2491, 0.4001, 0.7222], ["O", 0.2051, 0.4171, 0.4899], ["N", 0.6678, 0.0507, 0.6007], ["O", 0.4515, 0.6478, 0.5939], ["N", 0.7967, 0.6351, 0.8641], ["O", 0.9882, 0.131, 0.7444], ["O", 0.4546, 0.5855, 0.2668], ["O", 0.5194, 0.3727, 0.8642], ["O", 0.6847, 0.487, 0.7922], ["O", 0.8111, 0.0359, 0.8183], ["O", 0.176, 0.7527, 0.7643], ["O", 0.8544, 0.9516, 0.3588], ["N", 0.6201, 0.1195, 0.6893], ["O", 0.3972, 0.4264, 0.5456], ["Si", 0.8651, 0.8144, 0.6361], ["Si", 0.6843, 0.6093, 0.3833], ["O", 0.589, 0.0094, 0.7839], ["O", 0.0709, 0.2378, 0.3126], ["N", 0.1639, 0.1759, 0.4547], ["O", 0.9897, 0.5319, 0.7081], ["Si", 0.1153, 0.2389, 0.8549], ["O", 0.1264, 0.3067, 0.2207], ["O", 0.6923, 0.4792, 0.4041], ["Si", 0.867, 0.4063, 0.5857], ["N", 0.3719, 0.9624, 0.7178], ["Si", 0.2167, 0.8881, 0.7322], ["Si", 0.6517, 0.5609, 0.6709], ["O", 0.6605, 0.8279, 0.7628], ["N", 0.841, 0.6911, 0.3512], ["Si", 0.9287, 0.7116, 0.8231], ["O", 0.638, 0.5488, 0.5112], ["N", 0.0267, 0.5345, 0.6036], ["Si", 0.4728, 0.1836, 0.3654], ["N", 0.8448, 0.4223, 0.335], ["Si", 0.8865, 0.84, 0.3846], ["O", 0.6385, 0.9696, 0.396], ["O", 0.8914, 0.2714, 0.2574], ["Si", 0.0972, 0.004, 0.4654], ["O", 0.0224, 0.277, 0.8212], ["O", 0.3202, 0.4016, 0.6343], ["Si", 0.6562, 0.924, 0.8057], ["Si", 0.1138, 0.2984, 0.4488], ["N", 0.6246, 0.222, 0.3926], ["O", 0.8456, 0.3069, 0.54], ["O", 0.2714, 0.6313, 0.4359], ["Si", 0.4818, 0.5106, 0.4981], ["Si", 0.6077, 0.0757, 0.3673], ["Si", 0.3361, 0.0941, 0.529], ["Si", 0.4741, 0.9603, 0.678], ["Si", 0.0718, 0.5104, 0.6623], ["O", 0.1467, 0.5203, 0.7735], ["O", 0.0918, 0.2692, 0.9108], ["Si", 0.0512, 0.3172, 0.269], ["O", 0.4864, 0.3489, 0.2262], ["Si", 0.3837, 0.2811, 0.8309], ["O", 0.7453, 0.8399, 0.6187], ["O", 0.8901, 0.7636, 0.7713], ["Si", 0.0605, 0.5962, 0.7624], ["Si", 0.9652, 0.0853, 0.6882], ["Si", 0.7031, 0.5566, 0.5644], ["O", 0.0813, 0.7579, 0.5492], ["O", 0.0693, 0.0813, 0.8439], ["O", 0.2753, 0.3287, 0.8439], ["O", 0.0114, 0.9127, 0.6046], ["O", 0.4505, 0.0318, 0.351], ["O", 0.2248, 0.9918, 0.488], ["Si", 0.5811, 0.3682, 0.7564], ["Si", 0.8408, 0.5802, 0.3106], ["Si", 0.9205, 0.3622, 0.4876], ["O", 0.5824, 0.6366, 0.6969], ["O", 0.457, 0.0647, 0.5413], ["O", 0.307, 0.1153, 0.8394], ["N", 0.2655, 0.6619, 0.537], ["Si", 0.4371, 0.4992, 0.5982], ["O", 0.958, 0.5904, 0.8047], ["O", 0.0797, 0.8219, 0.6939], ["O", 0.4097, 0.2317, 0.4972], ["Si", 0.1897, 0.3315, 0.669], ["H", 0.4003, 0.342, 0.2328], ["H", 0.101, 0.2866, 0.3463], ["H", 0.5309, 0.6124, 0.2455], ["H", 0.1266, 0.358, 0.1925], ["H", 0.6842, 0.2859, 0.8799], ["H", 0.519, 0.7462, 0.8513], ["H", 0.0144, 0.2804, 0.9151], ["H", 0.8121, 0.6751, 0.8981]]}, "definitions": "The barrier for holes is the channel's valence edge less the insulator's, and that for electrons is the insulator's conduction edge less the channel's. By our own rule, the glass's valence edge passes over one filled level for every 20 anions, which in oxides usually puts it 0.2 to 0.7 eV under the highest, and with nitrogen can put it further. Its conduction edge passes over up to as many empty levels that are spread over fewer than ten atoms.", "run_times": ["r²SCAN and HSE06 on the channel in our DFT code, 2 runs (3 to 12 atoms): 24 to 45 s each on 16 vCPUs (AMD EPYC, Intel Xeon).", "melt, quench and vibrations of the glass with PET-MAD, 6 runs (121 atoms): 1,526 to 1,768 s each on 4 vCPUs (Intel Xeon).", "r²SCAN relaxation of the glass in our DFT code, 6 runs (121 atoms): 119 to 493 s each on 16 vCPUs (AMD EPYC, Intel Xeon).", "levels of the glass in our DFT code, once with HSE06 and twice with dielectric-dependent PBE0, 6 runs (121 atoms): 172 to 542 s each on 16 vCPUs (AMD EPYC, Intel Xeon).", "melt and quench of the film with PET-MAD, 16 runs (153 atoms): 1,335 to 2,993 s each on 4 vCPUs (AMD EPYC, Intel Xeon).", "relaxation of the sheet on the film with PET-MAD and D3, 16 runs (189 atoms): 629 to 1,672 s each on 4 vCPUs (AMD EPYC).", "r²SCAN+rVV10 relaxation of the stack in our DFT code, 16 runs (189 atoms): 89 to 217 s each on 16 vCPUs (AMD EPYC, Intel Xeon)."]}